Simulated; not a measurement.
{"formula": "Fe2ScSnO6", "space_group": "P1", "property": "orbital make-up of the electronic states", "method": {"name": "r²SCAN+U (U = 2.5 eV on Fe), with Löwdin's projections of the states", "program": "our DFT code", "known_error": "In our tests on eleven compounds of Cr to Ni, VASP's U, which acts on other orbitals than our DFT code's, gave the d states 1 to 9 points more of the valence edge, in one made the lowest empty state another band's, and moved the d states' centre up by up to 0.4 eV and the anion's p down by up to 0.6 in the five where those were compared, while another choice of orbitals often changes a share by 10 to 60% of itself."}, "notes": ["Our DFT code projects the states on free atoms' orbitals, made orthogonal by Löwdin's method, and our own script averages over energy, so counts and shares are approximate.", "A shell's centre is the mean energy of the middle 80% of its filled states, over all its element's atoms, and its marks are the means around their 10% and 90% points. Its count includes its share of the bonds, so a formally empty shell has one too.", "What a shell has below the lowest energy that is counted, as in the 2s bands of N, O and F, is left out, so its count can be short.", "Energies are from the valence-band top, and states are counted down to −12 eV, or −17 for Sn 5s. A shell may have gaps between its marks, so its centre is a mean and needn't be a level. Weight in a distant band can pull a mark far out, and the centre too.", "The U lowers the filled states of the shell that it acts on and raises the empty ones, so these figures depend on its size.", "The shares of the highest filled and the lowest empty state are means over any states that are degenerate with them. Those within 0.3 eV can differ, since a flatter band nearby can outweigh that state.", "The rest of the states lies in shells that aren't named, such as most elements' outer s, or in no orbital, as between the atoms. Most metals' empty p shells aren't projected on, so their neighbours' counts and shares take in part of that weight.", "The d shell of Sc is wide enough to take in part of the neighbours' states, so its weight in the filled states can be too high.", "These states are calculated without spin–orbit coupling, which would split Sn 5p.", "The remaining notes are on the crystal's structure and ground state.", "In our tests on oxides, the gap in r²SCAN with a U missed measured ones by 0.5 eV on average, and was about as often too wide as too narrow.", "r²SCAN+U can choose the wrong magnetic order, or give one to a crystal that really has none."], "caution": "The crystal's structure or ground state is in some doubt; see the notes after the results.", "values": {"filled_shells": {"Fe 3d": {"electrons_per_atom": 5.9, "centre_eV": -5.05, "lower_mark_eV": -7.9, "upper_mark_eV": -1.1}, "Sc 3d": {"electrons_per_atom": 1.2, "centre_eV": -4.47, "lower_mark_eV": -6.7, "upper_mark_eV": -2.6}, "Sn 5s": {"electrons_per_atom": 0.6, "centre_eV": -7.93, "lower_mark_eV": -8.6, "upper_mark_eV": -5.8}, "Sn 5p": {"electrons_per_atom": 0.9, "centre_eV": -5.54, "lower_mark_eV": -7.0, "upper_mark_eV": -3.6}, "O 2p": {"electrons_per_atom": 5.1, "centre_eV": -4.03, "lower_mark_eV": -6.6, "upper_mark_eV": -2.1}}, "shares_within_0.3_eV_of_the_valence_band_top_percent": {"Fe 3d": 86, "O 2p": 11, "Sc 3d": 1, "the rest": 1}, "shares_within_0.3_eV_of_the_conduction_band_bottom_percent": {"Fe 3d": 88, "O 2p": 6, "Sc 3d": 2, "Sn 5s": 2, "the rest": 2}, "shares_of_the_highest_filled_state_percent": {"Fe 3d": 86, "O 2p": 12, "Sc 3d": 1, "the rest": 1}, "shares_of_the_lowest_empty_state_percent": {"Fe 3d": 80, "O 2p": 5, "Sn 5s": 4, "Sc 3d": 3, "the rest": 8}, "other_spins_edge_below_the_valence_band_top_eV": 1.03, "other_spins_edge_above_the_conduction_band_bottom_eV": 1.22, "top_and_bottom_have_opposite_spins": true}, "structure": {"cell": {"a": 5.236, "b": 5.253, "c": 5.597, "alpha": 117.18, "beta": 90.78, "gamma": 119.86}, "sites": [["Fe", "1a", 0, 0, 0], ["Fe", "1a", 0.4889, 0.9829, 0.4843], ["Sc", "1a", 0.2787, 0.5619, 0.8598], ["Sn", "1a", 0.7847, 0.5761, 0.3728], ["O", "1a", 0.0842, 0.4936, 0.1807], ["O", "1a", 0.1957, 0.0732, 0.6611], ["O", "1a", 0.3928, 0.0835, 0.1739], ["O", "1a", 0.5892, 0.7855, 0.6717], ["O", "1a", 0.675, 0.7722, 0.1816], ["O", "1a", 0.8696, 0.4536, 0.6613]], "relaxed_in": "r²SCAN+U (U = 2.5 eV on Fe)", "starting_structure": "a calculated one from the Alexandria database"}, "ground_state": {"method": "r²SCAN+U", "program": "our DFT code", "energy_above_hull_meV_per_atom": 30, "magnetic_order": "ferrimagnetic"}, "notes_on_the_results": {"notes": ["The remaining notes are on the crystal's structure and ground state.", "The lowest calculated mixture of competing phases rests on the fitted energy of Fe, with which that metal's compounds are usually off by 0.1 eV for each of its atoms, and seldom by over 0.3. Alloys and other metal-rich compounds of Fe are left out in r²SCAN+U, and one of them might lower the mixture.", "The electrons with a U may settle in several states, and this is the lowest that a search found in this cell."]}, "run_times": {"this_property": ["Our DFT code, r²SCAN+U single point with density of states (10 atoms, 252 k-points, 2,340-point k-mesh for the density of states, spin-polarised): 2.6 min on 16 vCPUs (AMD EPYC)."]}}